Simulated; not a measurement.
{"formula": "Mg4P6ON12", "space_group": "I-43m", "property": "electronic permittivity and Born charges", "method": {"name": "HSE06 perturbation theory, with the ions held, on the structure from r²SCAN", "program": "dft", "known_error": "In our tests of HSE06 on 19 crystals without moments, the electronic permittivity was typically 2% from the measured one, and at worst 35% too low."}, "notes": ["The indices and the reflectance, at normal incidence, hold well below the gap and above the vibrations, and the polarisability is by Clausius and Mossotti's relation.", "Tensors have x along a and y in the plane of a and b, and a Born tensor is that of the atom at its site's listed position, with a row for each direction of the field.", "The structure's stability wasn't tested in HSE06.", "The remaining notes are on the crystal's structure and ground state.", "The gap in r²SCAN is typically 20 to 30% too narrow, by our tests."], "structure": {"cell": {"a": 8.091}, "sites": [["Mg", "8c", 0.1487, 0.1487, 0.1487], ["P", "12d", 0.25, 0.5, 0], ["O", "2a", 0, 0, 0], ["N", "24g", 0.139, 0.139, 0.4056]], "relaxed_in": "r²SCAN", "starting_structure": "a guess, made by putting other elements into another crystal's structure, and relaxing or resizing it with learned potentials"}, "values": {"electronic_permittivity": 3.54, "refractive_index": 1.88, "principal_refractive_indices": [1.883, 1.883, 1.883], "birefringence": 0.0, "reflectance_below_the_gap": 0.094, "electronic_polarisability_Å3_per_formula_unit": 29.0, "electronic_permittivity_tensor": [[3.54, 0, 0], [0, 3.54, 0], [0, 0, 3.54]], "born_charges_e": [{"site": "Mg", "mean": 2.05, "tensor": [[2.05, -0.02, -0.02], [-0.02, 2.05, -0.02], [-0.02, -0.02, 2.05]]}, {"site": "P", "mean": 3.73, "tensor": [[4.26, 0, 0], [0, 3.47, 0.62], [0, -0.62, 3.47]]}, {"site": "O", "mean": -1.96}, {"site": "N", "mean": -2.39, "tensor": [[-2.6, 1.02, 0.24], [1.02, -2.6, 0.24], [0.01, 0.01, -1.97]]}]}, "ground_state": {"method": "r²SCAN", "program": "dft", "energy_above_hull_meV_per_atom": 0, "magnetic_order": "none"}, "run_times": {"this_property": ["HSE06 single point (23 atoms, 2×2×2 k-mesh): 9 s on 16 vCPUs (AMD EPYC).", "HSE06 DFPT permittivity and Born charges with their ground state (23 atoms, 2×2×2 k-mesh, further k-points of its own for the field's response): 27 s on 16 vCPUs (AMD EPYC).", "Together these used 9.6 vCPU-minutes."]}}